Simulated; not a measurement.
{"formula": "Ca4TiSn3Si4O20", "space_group": "P-1", "property": "electronic permittivity and Born charges", "method": {"name": "HSE06 perturbation theory, with the ions held, on the structure from r²SCAN", "program": "dft", "known_error": "In our tests of HSE06 on 19 crystals without moments, the electronic permittivity was typically 2% from the measured one, and at worst 35% too low."}, "notes": ["The indices and the reflectance, at normal incidence, hold well below the gap and above the vibrations, and the polarisability is by Clausius and Mossotti's relation. A single permittivity is a mean over directions, and the single index and the reflectance follow from the mean electronic permittivity. The principal indices are listed lowest first, and the birefringence is their spread.", "Tensors have x along a and y in the plane of a and b, and a Born tensor is that of the atom at its site's listed position, with a row for each direction of the field. An element's sites are numbered in the structure's order.", "The structure's stability wasn't tested in HSE06.", "The values leave out spin–orbit coupling.", "The remaining notes are on the crystal's structure and ground state.", "In a wide-gap oxide of Ti, V, Nb, Ta, Mo or W, the gap in r²SCAN is typically 0 to 15% below the measured edge of absorption, by our tests."], "values": {"electronic_permittivity": 3.25, "refractive_index": 1.8, "principal_refractive_indices": [1.776, 1.802, 1.827], "birefringence": 0.051, "reflectance_below_the_gap": 0.082, "electronic_polarisability_Å3_per_formula_unit": 39.5, "electronic_permittivity_tensor": [[3.16, -0.01, -0.02], [-0.01, 3.33, -0.02], [-0.02, -0.02, 3.25]], "born_charges_e": [{"site": "Ca1", "mean": 2.47, "tensor": [[2.41, 0.04, 0.12], [0.09, 2.53, -0.42], [0.07, -0.3, 2.48]]}, {"site": "Ca2", "mean": 2.44, "tensor": [[2.46, 0.06, 0.11], [0.08, 2.29, -0.21], [0.11, -0.25, 2.56]]}, {"site": "Ti", "mean": 5.24, "tensor": [[4.98, -0.47, -0.41], [0.01, 6.09, 0.08], [-0.25, 0.53, 4.65]]}, {"site": "Sn1", "mean": 4.16, "tensor": [[4.12, -0.03, -0.32], [0.23, 4.28, -0.18], [-0.22, 0.09, 4.08]]}, {"site": "Sn2", "mean": 4.34, "tensor": [[4.16, -0.32, -0.07], [-0.14, 4.57, 0.6], [0.28, 0.2, 4.29]]}, {"site": "Si1", "mean": 3.28, "tensor": [[2.94, 0.32, 0.25], [-0.17, 3.24, -0.09], [-0.23, -0.18, 3.65]]}, {"site": "Si2", "mean": 3.37, "tensor": [[3.27, 0.57, 0.28], [-0.19, 3.41, -0.29], [-0.16, -0.27, 3.42]]}, {"site": "O1", "mean": -2.0, "tensor": [[-2.08, -0.21, -0.73], [-0.23, -1.63, -0.15], [-0.62, -0.04, -2.29]]}, {"site": "O2", "mean": -2.08, "tensor": [[-1.75, -0.06, 0.28], [-0.01, -1.42, 0.1], [0.23, 0.12, -3.07]]}, {"site": "O3", "mean": -2.39, "tensor": [[-1.69, 1.01, 0.42], [0.91, -3.46, -0.48], [0.41, -0.62, -2.03]]}, {"site": "O4", "mean": -2.03, "tensor": [[-1.81, 0.25, -0.14], [0.37, -2.64, 0.4], [-0.15, 0.37, -1.63]]}, {"site": "O5", "mean": -2.01, "tensor": [[-2.16, -0.72, 0.05], [-0.54, -2.21, 0.21], [0.12, 0.22, -1.66]]}, {"site": "O6", "mean": -2.15, "tensor": [[-2.71, -1.09, 0.04], [-0.96, -2.18, 0.25], [0.15, 0.25, -1.55]]}, {"site": "O7", "mean": -1.93, "tensor": [[-1.8, 0.29, -0.1], [0.37, -2.3, 0.25], [-0.08, 0.32, -1.69]]}, {"site": "O8", "mean": -1.98, "tensor": [[-1.58, 0.45, 0.31], [0.38, -2.25, -0.19], [0.24, -0.18, -2.11]]}, {"site": "O9", "mean": -1.99, "tensor": [[-1.94, -0.02, 0.34], [0.06, -1.52, 0.11], [0.41, 0.04, -2.51]]}, {"site": "O10", "mean": -2.03, "tensor": [[-2.27, -0.33, -0.81], [-0.14, -1.59, -0.05], [-0.55, 0.01, -2.23]]}]}, "structure": {"cell": {"a": 6.658, "b": 7.944, "c": 7.902, "alpha": 67.85, "beta": 86.32, "gamma": 86.91}, "sites": [["Ca", "2i", 0.1036, 0.5569, 0.223], ["Ca", "2i", 0.373, 0.9601, 0.2853], ["Ti", "1a", 0, 0, 0], ["Sn", "1h", 0.5, 0.5, 0.5], ["Sn", "2i", 0.2491, 0.7506, 0.7521], ["Si", "2i", 0.1252, 0.1924, 0.5571], ["Si", "2i", 0.3745, 0.3048, 0.9438], ["O", "2i", 0.03, 0.2343, 0.3591], ["O", "2i", 0.0423, 0.8577, 0.2705], ["O", "2i", 0.1196, 0.8013, 0.9593], ["O", "2i", 0.2071, 0.473, 0.9015], ["O", "2i", 0.2135, 0.3899, 0.5326], ["O", "2i", 0.2704, 0.1128, 0.9724], ["O", "2i", 0.2952, 0.0277, 0.5956], ["O", "2i", 0.3768, 0.7119, 0.5386], ["O", "2i", 0.4508, 0.6505, 0.2225], ["O", "2i", 0.472, 0.264, 0.14]], "relaxed_in": "r²SCAN", "starting_structure": "a calculated one from the Materials Project"}, "ground_state": {"method": "r²SCAN", "program": "dft", "energy_above_hull_meV_per_atom": 1, "magnetic_order": "none"}, "run_times": {"this_property": ["HSE06 single point (32 atoms, 8 k-points): 24 s on 16 vCPUs (Intel Xeon).", "HSE06 DFPT permittivity and Born charges with their ground state (32 atoms, 8 k-points, further k-points of its own for the field's response): 4.2 min on 16 vCPUs (Intel Xeon).", "Together these used 74 vCPU-minutes."]}}